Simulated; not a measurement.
{"formula": "Ti2Co2Pt", "space_group": "Cmcm", "property": "altermagnetism and spin splitting", "method": {"name": "r²SCAN", "program": "dft", "known_error": "Its classing of a given order agreed with a second analysis for all 137 antiferromagnets in our tests, so it is as sure as the calculated order and structure."}, "notes": ["The values leave out spin–orbit coupling.", "The remaining notes are on the crystal's structure and ground state.", "r²SCAN puts the magnetic metals Cr, Fe and Co too low in energy beside many of their compounds, so one that has been made can seem unstable, most of all where that element is among its competing phases.", "r²SCAN can give a metal moments that are too large, or that the real one lacks, and can choose the wrong order."], "structure": {"cell": {"a": 13.657, "b": 4.575, "c": 4.343}, "sites": [["Ti", "8g", 0.1171, 0.2194, 0.25], ["Co", "8g", 0.2054, 0.6743, 0.25], ["Pt", "4c", 0, 0.7169, 0.25]], "relaxed_in": "r²SCAN", "starting_structure": "a calculated one, made by putting other elements into a structure from the Materials Project or the Crystallography Open Database and relaxing it with the learned potential PET-OMat"}, "values": {"is_altermagnet": false, "largest_spin_moment_within_a_sphere_μB": 1.29, "best_other_order_less_best_altermagnet_meV_per_magnetic_atom": -136}, "ground_state": {"method": "r²SCAN", "program": "dft", "energy_above_hull_meV_per_atom": 54, "magnetic_order": "antiferromagnetic"}, "notes_on_the_results": {"notes": ["In the calculated order, spins are parallel out to 5.06 Å, and opposed in all of the Co–Co pairs at 5.61 Å and in none at 5.83 Å. The real crystal's pattern can be another.", "It isn't an altermagnet, since a translation takes one spin's atoms to the other's, which makes the two spins' bands the same at every k-point. Of the orders that were searched, the best altermagnet lies 136 meV per Co higher. That compares the best order of each sort on the structure and k-points of the search's rougher runs, and so leaves out what each gains by relaxing."]}}